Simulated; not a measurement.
{"series": "A molecule breaks one of a surface atom's bonds (the etchant: X₂; the proton's relay: none; the surface: Si₀.₅Ge₀.₅(100)-(2×1), with one X on each dimer atom; the site: atom 53, (*Ge)₂(*GeX)SiX; the bond: to *Ge (a back bond); the atom's end groups: X; the atom's bonds to the solid: 3)", "what_changes": "the halogen X", "about": "These values are gathered from the members' own records, and the series may have further members that aren't given here. A pair of members is compared in the methods that have both. The methods disagree on it if two put it in opposite orders, each by more than any stated margin, and it's otherwise too close to tell if one is within that margin. Signs are counted likewise. A percentage is null where the mean size is within the margin. Agreement between methods doesn't show that they're right.", "quantities": [{"quantity": "the reaction energy, in eV", "methods_and_checks": ["Plane-wave PAW DFT on slabs in VASP 6.6.1, with no zero-point terms. A learned potential proposed the structures, r²SCAN+rVV10 converged them, and any other method is a single point on those. Where 17 saddles from the same search were set against experiments, mostly for small molecules on silicon and metals, r²SCAN+rVV10's energy from the gas was off by 0.38 eV on average (70% of their mean size), and too low in 16. Against seven measured activation energies of eliminations from silanes, halodisilanes and germanes in the gas, r²SCAN+rVV10 with zero-point terms was off by 0.18 eV on average (8%), and missed our mark on the changes between like reactions (0.28 eV off, or about 100% of their mean size). On those molecules ωB97M-V (7%) and CCSD(T) (5%) met our marks. The highest step of one atom's removal didn't predict the measured activation energies of eight whole etches of Si and SiO₂, and missed our mark. Three of those, all by halogens or their atoms, had a stage for which no path to a stable product was found, and the other five were off by 0.8 eV on average (about 80%). These checks, and any counts of repeated searches, are from calculations in our DFT code, another code. The quickest 26 of 28 steps that were searched afresh in both codes had the same sort of outcome, though in one a search found only a part of the path. Their r²SCAN+rVV10 barriers and other energies differed by a mean 0.018 eV (under 2%), and by at most 0.05 eV but for two reaction energies (0.13 and 0.28 eV), whose searches probably found different products. The other 2 weren't compared. RPBE has no dispersion term, so can put a state that dispersion binds, as it does a large adsorbed molecule, far too high. The methods' agreement is therefore also counted without it."], "members": [{"member": "F", "note": "Its own record lists a doubt. A search for the etchant's first reaction there has a record of its own.", "r²SCAN+rVV10": -6.65, "HSE06-D3(BJ)": -6.32, "rev-vdW-DF2": -6.28, "RPBE": -5.66}, {"member": "Cl", "note": "Its own record lists a doubt. A search for the etchant's first reaction there has a record of its own.", "r²SCAN+rVV10": -1.65, "HSE06-D3(BJ)": -1.5, "rev-vdW-DF2": -1.58, "RPBE": -0.22}], "agreement": {"margin": 0.03, "all methods but RPBE": {"on_each_member's_sign": {"agree": 2, "disagree": 0}, "on_each_pair's_order": {"agree": 1, "disagree": 0}}, "all methods": {"on_each_member's_sign": {"agree": 2, "disagree": 0}, "on_each_pair's_order": {"agree": 1, "disagree": 0}}, "HSE06-D3(BJ) against r²SCAN+rVV10": {"on_each_member's_sign": {"agree": 2, "disagree": 0}, "on_each_pair's_order": {"agree": 1, "disagree": 0}, "mean_difference": 0.24, "mean_absolute_difference_as_percent_of_the_mean_size": 5.8, "mean_absolute_difference_in_changes_between_members_as_percent_of_their_mean_size": 3.6}, "rev-vdW-DF2 against r²SCAN+rVV10": {"on_each_member's_sign": {"agree": 2, "disagree": 0}, "on_each_pair's_order": {"agree": 1, "disagree": 0}, "mean_difference": 0.22, "mean_absolute_difference_as_percent_of_the_mean_size": 5.3, "mean_absolute_difference_in_changes_between_members_as_percent_of_their_mean_size": 6.0}, "RPBE against r²SCAN+rVV10": {"on_each_member's_sign": {"agree": 2, "disagree": 0}, "on_each_pair's_order": {"agree": 1, "disagree": 0}, "mean_difference": 1.21, "mean_absolute_difference_as_percent_of_the_mean_size": 29.2, "mean_absolute_difference_in_changes_between_members_as_percent_of_their_mean_size": 8.8}}}]}